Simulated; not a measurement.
{"formula": "Li2ScGaBr6", "space_group": "R3", "property": "Bader charges", "method": {"name": "r²SCAN+rVV10, with Bader's analysis of the density", "program": "our DFT code", "known_error": "In our tests on over 100 crystals, our DFT code's and VASP's mean charges of an element differed by 0.01 e in the median, and by about 0.3 e at most, in perchlorates, where our DFT code's match a calculation with all the electrons."}, "notes": ["A Bader charge is not an oxidation state: in a salt it's usually smaller, and in an alloy it also counts how the atoms share the space.", "Our own script averages the atoms' charges, and gives any maximum of the density on a bond between two like atoms of a non-metal or metalloid to those atoms.", "The remaining notes are on the crystal's structure and ground state.", "The gap of a halide in r²SCAN+rVV10 is typically 25 to 35% too narrow, by our tests."], "values": {"mean_charges_e": {"Li": 0.91, "Sc": 1.92, "Ga": 0.69, "Br": -0.74}, "mean_basin_volumes_Å3": {"Li": 4.0, "Sc": 10.5, "Ga": 22.9, "Br": 37.1}}, "structure": {"cell": {"a": 6.909, "c": 19.184}, "sites": [["Li", "3a", 0, 0, 0], ["Li", "3a", 0, 0, 0.4867], ["Sc", "3a", 0, 0, 0.6751], ["Ga", "3a", 0, 0, 0.1905], ["Br", "9b", 0.0079, 0.3386, 0.4138], ["Br", "9b", 0.0116, 0.6196, 0.255]], "relaxed_in": "r²SCAN+rVV10", "starting_structure": "a calculated one from the Alexandria database"}, "ground_state": {"method": "r²SCAN+rVV10", "program": "our DFT code", "energy_above_hull_meV_per_atom": 67, "magnetic_order": "none"}, "run_times": {"this_property": ["Our DFT code, r²SCAN+rVV10 single point with Bader charges (10 atoms, 196 k-points): 60 s on 4 vCPUs (Intel Xeon)."]}}